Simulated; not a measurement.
{"material": "amorphous Hf₇₄Mg₁₉Al₇ oxide", "nominal_atomic_percent": {"Al": 2.52, "Hf": 26.67, "Mg": 6.85, "O": 63.96}, "how_its_cells_were_made": "The learned potential PET-MAD-S 1.6 cooled 6 melts of about 100 atoms (starting temperature 4200 to 4500 K) at 92 to 98 K/ps, with its pressure corrected to DFT's, to 45% of their starting temperature, and then to 300 K in a few ps. VASP, in r²SCAN+rVV10 without spin, then relaxed each glass's atoms and volume at 0 K. Springs kept the hot anions from pairing. So fast a quench leaves more disorder than a real glass has, and the composition may really crystallise or unmix.", "cell": "Number 5 of 6. One cell's values scatter about the glass's.", "atoms_in_the_cell": {"Al": 2, "Hf": 26, "Mg": 7, "O": 62}, "structure": {"method": "A learned potential's quench, last relaxed in r²SCAN+rVV10 by our DFT code.", "cubic_cell_side_angstrom": 10.504, "positions_angstrom": {"Al": [[6.54, 5.14, 1.8], [1.81, 1.65, 7.94]], "Hf": [[6.88, 1.5, 0.93], [3.03, 3.66, 5.54], [0.35, 5.51, 5.02], [8.72, 3.1, 7.67], [0.87, 1.07, 2.4], [3.22, 9.78, 9.25], [0.0, 8.76, 4.85], [6.44, 9.49, 3.9], [7.85, 4.49, 4.8], [2.83, 5.32, 2.83], [5.3, 1.31, 7.58], [5.87, 8.34, 0.84], [2.55, 6.52, 7.22], [8.93, 6.06, 10.01], [4.2, 2.57, 0.17], [0.15, 8.54, 8.55], [9.97, 1.17, 9.94], [8.38, 10.3, 7.14], [1.15, 7.88, 1.77], [5.68, 8.39, 7.24], [2.88, 0.56, 5.25], [8.76, 1.25, 4.2], [3.94, 6.14, 10.21], [5.88, 4.84, 7.92], [1.44, 3.91, 9.97], [8.78, 9.01, 0.97]], "Mg": [[8.53, 6.77, 3.11], [5.31, 6.06, 4.89], [5.42, 2.64, 3.38], [3.69, 0.04, 2.12], [8.49, 6.69, 6.81], [9.44, 3.84, 1.74], [3.75, 8.38, 4.59]], "O": [[8.19, 5.45, 1.34], [6.62, 3.0, 7.33], [8.32, 9.82, 4.96], [3.77, 6.63, 3.88], [4.21, 5.05, 6.6], [2.55, 6.58, 1.18], [6.13, 3.48, 1.51], [9.86, 8.31, 2.69], [5.27, 6.76, 8.53], [7.36, 8.27, 2.44], [3.37, 0.62, 0.15], [10.37, 7.78, 0.16], [5.41, 6.29, 1.14], [7.2, 2.76, 4.29], [2.84, 2.67, 8.99], [7.01, 10.04, 0.45], [4.97, 9.08, 2.43], [1.16, 6.62, 3.37], [9.33, 4.54, 6.26], [2.02, 9.32, 4.86], [9.81, 6.78, 8.28], [7.9, 4.84, 8.72], [9.26, 9.73, 9.36], [6.72, 5.58, 3.53], [1.65, 4.21, 4.03], [5.12, 9.81, 8.55], [4.59, 10.28, 4.57], [0.02, 0.17, 4.03], [8.4, 1.33, 8.56], [2.36, 5.53, 9.05], [8.6, 2.4, 0.47], [6.84, 5.66, 6.22], [7.67, 7.59, 10.41], [4.95, 1.49, 1.83], [5.94, 8.03, 5.15], [7.33, 0.64, 2.84], [0.92, 2.25, 0.65], [1.89, 9.66, 1.94], [4.9, 4.38, 9.6], [0.18, 2.79, 8.59], [4.21, 4.08, 3.87], [1.15, 0.25, 8.91], [9.26, 7.05, 5.01], [3.25, 0.47, 7.49], [3.0, 4.12, 0.93], [1.04, 7.21, 6.07], [4.39, 2.15, 5.91], [1.76, 2.08, 6.2], [9.96, 0.11, 1.18], [5.74, 1.78, 9.64], [2.09, 8.14, 8.62], [8.94, 1.71, 6.16], [4.1, 8.25, 10.38], [2.6, 1.38, 3.43], [10.42, 4.88, 0.25], [10.21, 9.45, 6.77], [3.83, 7.88, 6.53], [6.43, 0.08, 6.58], [9.91, 2.35, 2.98], [1.65, 4.83, 6.48], [9.38, 4.89, 3.59], [7.67, 8.37, 7.42]]}}, "density": {"method": "The volume that VASP's r²SCAN+rVV10 gave after the learned potential's quench.", "known_error": "It was 4% from the measured density (root mean square) in 45 oxide glasses and dense films.", "g_per_cm3": 8.39}, "thermal_conductivity": {"method": "Calculated by the harmonic theory of Allen and Feldman, in r²SCAN+rVV10 without spin, by our plane-wave PAW DFT code. That relaxed the cell's atoms again at its volume, to 0.003 eV/Å, and found its force constants by perturbation theory, at 500 eV and Γ. They were interpolated to 4×4×4 wavevectors, with the long-ranged forces of the Born charges. A mode's diffusivity sums its couplings to the others by the heat flux, and we gave that sum's delta function a Gaussian's standard deviation of 1.2 meV, which is four spacings of the lower half of the modes. The modes have Bose–Einstein statistics, and the structure is frozen at every temperature. Anharmonicity, the long free paths of sound waves, any electrons' heat and a film's interfaces are left out.", "known_error": "It usually reads low, and it failed its check on films. For about 55 bulk oxide glasses at room temperature, it gave a median 0.8 of the measured value, and 0.65 to 1.1 for eight in ten. About a quarter of those were measured as diffusivities, which we multiplied by our own heat capacities. For 19 oxide and nitride films the median was 0.8 too, but that range was 0.5 to 1.6, and it predicted the changes between one laboratory's films no better than assuming none. In–Zn and In–Ga–Zn oxides read 0.45 to 0.75, and no oxide of Hf or Zr could be checked. Other temperatures are nearly unchecked, and the cold values can be much lower still, as Si₃N₄'s was at 100 K.", "at_300_k_w_per_m_k": 0.839, "along_x_y_and_z_at_300_k_w_per_m_k": [0.838, 0.876, 0.804], "by_temperature_w_per_m_k": {"100 K": 0.397, "150 K": 0.56, "200 K": 0.684, "250 K": 0.775, "300 K": 0.839, "400 K": 0.92, "500 K": 0.964, "600 K": 0.991}}, "dielectric_response": {"method": "Perturbation theory in r²SCAN+rVV10 by our DFT code, on a shifted 2×2×2 mesh, with the ions' part from the harmonic modes at Γ. One soft mode can dominate that part in a cell.", "known_error": "These weren't themselves checked against measurements. In 356 oxide cells both constants were a median 2% above those of a method in VASP, whose static constant erred by about 25% against measured oxides. That one was 1.6 to 1.8 times too high for five of nine films with much La or Zr, and only 0.4 to 0.6 of the four highest measured constants, those of Nb₂O₅, SrTa₂O₆, LaLuO₃ and a bismuth borate.", "electronic_dielectric_constant": 4.1, "static_dielectric_constant": 18.7, "mean_born_charges_e": {"Al": 2.94, "Hf": 4.89, "Mg": 2.17, "O": -2.39}}, "run_times": ["r²SCAN+rVV10 relaxation, perturbation theory with a field and Allen–Feldman sums in our DFT code (97 atoms): 643 s on 16 vCPUs (AMD EPYC)."]}